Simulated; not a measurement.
{"material": "amorphous SiO₂/largely crystalline HfO₂ with an oxide layer of 75% Nb and 25% Sr", "family": "dipole layers between amorphous silica and largely crystalline hafnia", "design": {"dopant": "Sr", "codopant": "Nb", "share": 75}, "added_cations_1e14_per_cm2": {"Nb": 5.44, "Sr": 1.81}, "method": "Learned potentials made this structure. NEP89 quenched the two films, and PET-MAD relaxed them, and then, with every mass set to 25 u, melted the middle of the stack at 5000 K, held it at 3200 K for 4.5 ps, cooled it to 1400 K in 9 ps and then to 100 K, and relaxed it. r²SCAN at 500 eV (PAW, Γ point, dipole correction) then relaxed it for up to 12 steps, towards 0.12 eV/Å. Atoms tagged 0 stayed where the potentials put them, and those tagged 2 moved as one body. The undoped stacks' and crystalline oxides' values were calculated beforehand in the DFT code, with the same PAW files. A threshold shift is the vacuum step of a blank, which is the same stack with a layer of HfO₂, less this stack's.", "check_against_measurements": "This method missed its check: for six elements, differences between mean shifts were 0.32 V off, where 0.25 was allowed and predicting no change gives 0.44. That supports a large change's direction, and not its size. The other quantities are unchecked. No measured shift was compared for Nb. Measured with Sr alone, in other stacks: the most negative of five caps of unknown dose (Kirsch et al., Applied Physics Letters, 2008), whose shifts were 0.25 to 0.6 V in size (Sivasubramani et al., VLSI Symposium 2007).", "limits": "There is no silicon channel, gate metal or fixed charge, and the layer was put at the interface by hand. The potentials have no explicit long-range electrostatics. PET-MAD's energies favour large dipoles more than r²SCAN's do, so it probably exaggerates differences between layers. The slab's free faces can set its gap. The melt's height is fixed by an assumed volume for each oxide, which the added thickness mostly repeats.", "note": "This is one small glass. Its step scatters from glass to glass by 0.6 to 1.2 V, depending on the layer, so only the mean of many is a prediction. A state's shares are as the DFT code divides it among the atoms, and another division would give other shares.", "zero_of_the_shifts": "The blank only adds HfO₂ to HfO₂, which should shift nothing, yet its vacuum step lies 0.26 ± 0.05 V from that of the stack with no layer, for an unknown cause. So the zero of these shifts is unsure by about that much, and those from the blank were mostly more negative than the measured ones.", "threshold_shift_of_all_cells_V": {"mean": -0.516, "standard_error": 0.071, "cells": 128, "mean_from_the_stack_with_no_layer": -0.252}, "r2SCAN": {"vacuum_step_hafnia_less_silica_eV": -0.577, "slab_gap_eV": 2.686, "highest_filled_state_shares": {"Si": 0.0, "O": 0.95, "Hf": 0.05, "Nb": 0.0, "Sr": 0.0}, "lowest_empty_state_shares": {"Si": 0.01, "O": 0.31, "Hf": 0.01, "Nb": 0.66, "Sr": 0.0}, "threshold_shift_V": -1.024, "largest_force_left_eV_per_angstrom": 0.053, "dopants": {"Nb": {"effective_coordination_number": 4.75, "oxygen_bond_angstrom": 1.929, "share_of_its_oxygens_on_Si": 0.26, "share_of_its_oxygens_on_Hf": 0.48}, "Sr": {"effective_coordination_number": 4.8, "oxygen_bond_angstrom": 2.526, "share_of_its_oxygens_on_Si": 0.5, "share_of_its_oxygens_on_Hf": 0.5}}, "Si_O_Si_bridges": 44, "oxygens_on_one_Si": 8, "O_O_bonds": 0}, "structure_from_the_learned_potentials": {"cell_angstrom": [10.5, 10.5, 30.0], "elements": "Si Si Si Si O Si O O O O O O O O Si O Si O O O O Si Si O Si O Si Si O Si O Si O O Si O O Si Si O Si O O O Si O Si O O O O O O O O Si O O O Si O O O O O O Si O O O Si O O O O Hf Hf Hf O O Hf O Hf O Hf O O Hf O O Hf Hf O O Hf Hf O O Hf Hf O O O O Hf O O Hf O Hf O O Hf O O O O O O O Hf O O O O Hf Hf O O O O O Hf Hf O O O O O O O O Hf Hf O Nb Nb O O O Nb O O Sr O O O O Sr O Nb O Nb O O O O Nb O", "tags": "1011010101001010100110011001000000101001000111001101111100101101010111101222222221111221111221211111112211122121212122121112112122111222121222221111111111111111111111111", "positions_angstrom": [[5.099, 9.671, 12.901], [0.029, 0.477, 6.451], [3.692, 1.859, 11.871], [1.229, 1.105, 10.063], [0.359, 4.674, 5.812], [8.911, 2.326, 11.132], [9.82, 3.483, 7.834], [7.701, 1.229, 11.489], [0.684, 6.24, 8.021], [6.51, 9.468, 12.029], [0.181, 1.954, 5.799], [3.672, 9.9, 8.103], [10.15, 7.534, 10.412], [10.15, 7.222, 5.823], [4.357, 3.952, 9.719], [7.643, 7.976, 5.9], [10.29, 6.212, 9.419], [6.54, 6.491, 7.699], [8.519, 3.264, 5.531], [5.787, 10.439, 9.754], [1.376, 8.547, 12.189], [5.299, 6.483, 8.71], [2.772, 0.63, 7.501], [3.614, 2.52, 13.362], [7.1, 10.35, 10.766], [7.267, 3.893, 7.753], [9.726, 9.904, 8.972], [2.045, 5.224, 11.08], [4.418, 3.445, 8.202], [9.18, 8.419, 6.327], [9.658, 9.838, 5.651], [4.358, 3.107, 6.632], [4.987, 6.878, 5.62], [2.139, 1.494, 8.73], [9.726, 3.022, 13.924], [1.559, 10.446, 6.659], [4.06, 8.379, 12.772], [0.732, 6.16, 6.391], [6.57, 6.749, 6.11], [5.238, 7.965, 9.339], [3.713, 6.039, 6.283], [9.44, 8.628, 7.946], [3.912, 6.239, 7.887], [4.612, 2.798, 10.871], [4.537, 9.422, 9.4], [2.777, 6.694, 11.083], [8.556, 4.02, 8.708], [9.779, 0.637, 7.895], [4.582, 0.541, 12.151], [6.7, 7.278, 13.682], [2.232, 6.563, 5.89], [10.341, 1.853, 10.527], [5.346, 5.267, 9.815], [9.181, 9.026, 12.439], [8.19, 3.209, 10.015], [10.351, 7.968, 12.007], [7.074, 5.351, 5.46], [8.817, 5.601, 9.031], [9.108, 3.268, 12.426], [9.993, 3.36, 6.222], [0.542, 5.229, 10.476], [2.256, 1.402, 11.286], [3.708, 4.437, 5.935], [0.626, 10.082, 9.799], [3.584, 1.677, 6.543], [2.105, 4.601, 12.537], [7.146, 3.866, 6.128], [2.832, 4.357, 9.983], [3.35, 9.261, 10.508], [8.382, 9.913, 9.885], [2.86, 8.204, 11.634], [5.812, 2.971, 5.898], [2.26, 3.003, 16.151], [0.798, 6.644, 24.487], [7.802, 6.643, 24.48], [4.301, 0.024, 23.01], [6.05, 2.689, 24.11], [7.801, 0.026, 23.011], [6.05, 4.16, 22.717], [9.553, 6.688, 22.524], [9.55, 2.689, 24.117], [6.84, 8.418, 17.639], [5.687, 1.605, 20.51], [10.088, 2.329, 16.586], [9.423, 7.32, 20.451], [6.052, 6.687, 22.524], [9.551, 4.16, 22.726], [6.82, 2.561, 17.768], [4.345, 7.638, 15.743], [4.523, 5.354, 20.897], [7.287, 6.429, 17.421], [7.801, 5.274, 23.007], [7.797, 3.837, 24.537], [1.018, 7.735, 19.811], [0.801, 5.276, 23.013], [4.13, 4.43, 19.105], [0.084, 5.453, 20.334], [7.504, 8.139, 20.411], [0.735, 9.122, 17.984], [9.841, 0.922, 20.086], [2.069, 3.978, 18.845], [7.221, 2.915, 19.807], [2.547, 1.44, 22.528], [2.55, 9.412, 22.726], [8.986, 0.656, 16.108], [7.892, 0.341, 20.804], [10.472, 9.847, 16.369], [0.799, 0.027, 23.013], [6.052, 1.437, 22.527], [5.827, 6.849, 20.491], [2.547, 6.691, 22.529], [0.175, 4.726, 17.444], [4.301, 5.275, 23.008], [5.866, 5.894, 18.706], [4.302, 6.641, 24.483], [4.364, 8.096, 20.339], [9.55, 9.411, 22.721], [4.301, 3.834, 24.535], [6.322, 5.642, 15.843], [6.051, 9.409, 22.72], [7.497, 9.714, 19.06], [7.858, 5.562, 20.908], [8.929, 1.69, 14.34], [0.8, 1.394, 24.488], [4.282, 2.825, 20.24], [8.763, 4.368, 19.537], [2.55, 2.688, 24.113], [9.416, 4.357, 14.835], [7.799, 9.085, 24.538], [0.797, 9.086, 24.538], [2.677, 9.462, 18.4], [8.586, 0.775, 18.202], [2.826, 9.28, 20.372], [2.549, 7.939, 24.114], [4.301, 9.084, 24.537], [0.801, 3.837, 24.54], [8.836, 6.96, 15.681], [7.801, 1.394, 24.487], [4.232, 0.13, 20.904], [4.3, 1.392, 24.482], [2.551, 4.161, 22.724], [9.55, 1.44, 22.53], [6.051, 7.937, 24.11], [9.55, 7.938, 24.11], [0.944, 0.964, 18.434], [2.437, 3.787, 14.304], [1.278, 5.966, 18.761], [7.922, 4.292, 17.678], [9.565, 9.226, 19.267], [0.82, 2.83, 13.916], [5.16, 6.474, 14.709], [0.752, 7.161, 17.232], [1.43, 5.464, 14.98], [4.815, 9.787, 16.769], [9.981, 6.936, 13.246], [5.083, 3.373, 17.675], [3.046, 6.221, 18.656], [4.031, 5.023, 14.35], [6.482, 1.738, 13.862], [6.991, 1.419, 16.156], [10.35, 5.699, 15.815], [5.978, 0.622, 18.725], [8.392, 8.056, 13.992], [0.908, 10.43, 20.882], [8.159, 9.564, 14.955], [8.902, 6.437, 18.698], [10.075, 2.828, 19.532], [1.03, 2.674, 17.669], [5.345, 10.104, 14.399]]}, "structure_after_r2SCAN": {"cell_angstrom": [10.5, 10.5, 30.0], "elements": "Si Si Si Si O Si O O O O O O O O Si O Si O O O O Si Si O Si O Si Si O Si O Si O O Si O O Si Si O Si O O O Si O Si O O O O O O O O Si O O O Si O O O O O O Si O O O Si O O O O Hf Hf Hf O O Hf O Hf O Hf O O Hf O O Hf Hf O O Hf Hf O O Hf Hf O O O O Hf O O Hf O Hf O O Hf O O O O O O O Hf O O O O Hf Hf O O O O O Hf Hf O O O O O O O O Hf Hf O Nb Nb O O O Nb O O Sr O O O O Sr O Nb O Nb O O O O Nb O", "tags": "1011010101001010100110011001000000101001000111001101111100101101010111101222222221111221111221211111112211122121212122121112112122111222121222221111111111111111111111111", "positions_angstrom": [[5.168, 9.652, 12.846], [0.029, 0.477, 6.451], [3.749, 1.822, 11.836], [1.251, 1.093, 10.069], [0.359, 4.674, 5.812], [8.944, 2.328, 11.123], [9.82, 3.483, 7.834], [7.725, 1.228, 11.451], [0.684, 6.24, 8.021], [6.548, 9.434, 11.941], [0.181, 1.954, 5.799], [3.672, 9.9, 8.103], [10.201, 7.55, 10.363], [10.15, 7.222, 5.823], [4.357, 3.962, 9.706], [7.643, 7.976, 5.9], [10.3, 6.201, 9.415], [6.54, 6.491, 7.699], [8.519, 3.264, 5.531], [5.802, 10.455, 9.696], [1.432, 8.567, 12.173], [5.299, 6.483, 8.71], [2.772, 0.63, 7.501], [3.748, 2.46, 13.332], [7.104, 10.363, 10.718], [7.267, 3.893, 7.753], [9.726, 9.904, 8.972], [2.071, 5.222, 11.033], [4.418, 3.445, 8.202], [9.18, 8.419, 6.327], [9.658, 9.838, 5.651], [4.358, 3.107, 6.632], [4.987, 6.878, 5.62], [2.139, 1.494, 8.73], [9.882, 2.968, 13.863], [1.559, 10.446, 6.659], [4.123, 8.365, 12.727], [0.732, 6.16, 6.391], [6.57, 6.749, 6.11], [5.247, 7.968, 9.332], [3.713, 6.039, 6.283], [9.44, 8.628, 7.946], [3.912, 6.239, 7.887], [4.616, 2.795, 10.83], [4.552, 9.426, 9.384], [2.787, 6.7, 11.043], [8.556, 4.02, 8.708], [9.779, 0.637, 7.895], [4.638, 0.501, 12.076], [6.803, 7.288, 13.588], [2.232, 6.563, 5.89], [10.369, 1.853, 10.515], [5.358, 5.269, 9.814], [9.263, 9.022, 12.407], [8.21, 3.211, 10.016], [10.423, 7.967, 11.956], [7.074, 5.351, 5.46], [8.817, 5.601, 9.031], [9.164, 3.268, 12.408], [9.993, 3.36, 6.222], [0.546, 5.221, 10.476], [2.294, 1.374, 11.28], [3.708, 4.437, 5.935], [0.63, 10.079, 9.795], [3.584, 1.677, 6.543], [2.235, 4.55, 12.448], [7.146, 3.866, 6.128], [2.829, 4.382, 9.899], [3.367, 9.263, 10.485], [8.386, 9.902, 9.864], [2.904, 8.199, 11.613], [5.812, 2.971, 5.898], [2.469, 3.018, 16.033], [1.156, 6.6, 24.322], [8.159, 6.599, 24.315], [4.659, -0.02, 22.844], [6.408, 2.645, 23.945], [8.158, -0.018, 22.846], [6.408, 4.116, 22.552], [9.91, 6.644, 22.359], [9.907, 2.645, 23.952], [7.091, 8.361, 17.538], [6.047, 1.572, 20.366], [10.375, 2.256, 16.43], [9.732, 7.254, 20.291], [6.41, 6.643, 22.359], [9.909, 4.116, 22.561], [7.09, 2.527, 17.616], [4.506, 7.593, 15.673], [4.829, 5.338, 20.74], [7.526, 6.382, 17.265], [8.159, 5.23, 22.842], [8.154, 3.793, 24.372], [1.314, 7.67, 19.633], [1.159, 5.232, 22.848], [4.439, 4.394, 18.951], [0.4, 5.392, 20.149], [7.834, 8.095, 20.284], [1.024, 9.039, 17.827], [10.163, 0.849, 19.937], [2.381, 3.937, 18.696], [7.577, 2.878, 19.63], [2.905, 1.396, 22.362], [2.907, 9.368, 22.561], [9.254, 0.577, 15.988], [8.217, 0.298, 20.649], [10.73, 9.753, 16.217], [1.156, -0.017, 22.848], [6.41, 1.393, 22.362], [6.145, 6.812, 20.337], [2.904, 6.647, 22.364], [0.395, 4.642, 17.388], [4.658, 5.231, 22.843], [6.141, 5.827, 18.566], [4.66, 6.597, 24.318], [4.72, 8.091, 20.144], [9.907, 9.367, 22.556], [4.659, 3.79, 24.37], [6.499, 5.617, 15.7], [6.409, 9.365, 22.555], [7.804, 9.658, 18.926], [8.221, 5.51, 20.727], [9.143, 1.581, 14.21], [1.158, 1.35, 24.323], [4.66, 2.806, 20.089], [9.095, 4.329, 19.319], [2.908, 2.644, 23.948], [9.559, 4.277, 14.802], [8.157, 9.041, 24.372], [1.155, 9.042, 24.373], [2.962, 9.418, 18.25], [8.887, 0.706, 18.048], [3.164, 9.268, 20.225], [2.907, 7.895, 23.949], [4.659, 9.04, 24.372], [1.158, 3.793, 24.375], [9.01, 6.893, 15.587], [8.158, 1.35, 24.321], [4.576, 0.107, 20.735], [4.657, 1.348, 24.317], [2.908, 4.117, 22.559], [9.908, 1.396, 22.365], [6.409, 7.893, 23.945], [9.907, 7.894, 23.945], [1.228, 0.883, 18.276], [2.599, 3.765, 14.229], [1.6, 5.899, 18.601], [8.186, 4.264, 17.484], [9.873, 9.183, 19.12], [0.972, 2.81, 13.816], [5.3, 6.448, 14.611], [1.015, 7.078, 17.081], [1.542, 5.432, 14.865], [5.056, 9.71, 16.716], [10.06, 6.885, 13.135], [5.361, 3.337, 17.491], [3.361, 6.195, 18.474], [4.164, 5.0, 14.244], [6.616, 1.716, 13.819], [7.262, 1.37, 16.034], [10.507, 5.624, 15.763], [6.304, 0.586, 18.586], [8.509, 8.004, 13.93], [1.249, 10.368, 20.714], [8.304, 9.483, 14.935], [9.17, 6.406, 18.515], [10.398, 2.752, 19.327], [1.264, 2.611, 17.575], [5.463, 10.097, 14.329]]}, "run_times": ["melt and quench of 2 cells with the learned potential PET-MAD, 64 runs (169 atoms): 2,205 to 4,944 s each on 4 vCPUs (AMD EPYC, Intel Xeon).", "r²SCAN relaxation, 128 runs (169 atoms): 111 to 1,099 s each on 16 vCPUs (AMD EPYC, Intel Xeon).", "HSE06 single point, 4 runs (169 atoms): 455 to 618 s each on 16 vCPUs (AMD EPYC)."]}